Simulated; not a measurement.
{"formula": "CaAgZn4", "space_group": "F-43m", "property": "orbital make-up of the electronic states", "method": {"name": "r²SCAN, with Löwdin's projections of the states", "program": "our DFT code", "known_error": "In our tests on 61 crystals, our DFT code and VASP agreed within 0.05 eV on a centre and 1 point on a share nine times in ten, but another choice of orbitals often changes a share by 10 to 60% of itself, and typically moves a centre by 0.1 eV, or by 0.3 for an early metal's d and 0.7 for a metal's p."}, "notes": ["Our DFT code projects the states on free atoms' orbitals, made orthogonal by Löwdin's method, and our own script averages over energy, so counts and shares are approximate.", "A shell's centre is the mean energy of the middle 80% of its filled states, over all its element's atoms, and its marks are the means around their 10% and 90% points. Its count includes its share of the bonds, so a formally empty shell has one too.", "In our tests against measurement (in arXiv:1505.05245 and arXiv:2007.11150), r²SCAN put the d states of Zn and Cd 1.6 to 3.2 eV too high.", "Energies are from the Fermi level, and states are counted down to −12 eV, or −17 for Zn 3d. A shell may have gaps between its marks, so its centre is a mean and needn't be a level. Weight in a distant band can pull a mark far out, and the centre too.", "Densities of states are of both spins, and are converged to about 5%, except beside narrow peaks and in dips. Those at the Fermi level are averaged over about 0.1 eV, so beside a steep edge they take in its tail.", "The empty d shell of Ca is projected on for the shares, and not for the counts.", "The d shell of Ca is wide enough to take in part of the neighbours' states, so its weight at the Fermi level can be too high."], "caution": "Some of these results are doubtful; see the notes after them.", "values": {"filled_shells": {"Ag 4d": {"electrons_per_atom": 9.9, "centre_eV": -5.22, "lower_mark_eV": -5.8, "upper_mark_eV": -4.6}, "Zn 3d": {"electrons_per_atom": 10.0, "centre_eV": -7.97, "lower_mark_eV": -8.5, "upper_mark_eV": -7.5}}, "states_at_the_fermi_level_per_eV_per_atom": 0.43, "mean_states_per_eV_per_atom_in_ranges_from_the_fermi_level": {"−1.5 to 0 eV": 0.26, "−0.3 to 0 eV": 0.41, "0 to 0.3 eV": 0.38, "0 to 1.5 eV": 0.33}, "shares_at_the_fermi_level_percent": {"Ca 3d": 19, "Ag 4d": 3, "Zn 3d": 2, "the rest": 75}, "states_at_the_fermi_level_per_eV_per_atom_of_its_element": {"Ca 3d": 0.5, "Ag 4d": 0.089, "Zn 3d": 0.011}}, "structure": {"cell": {"a": 7.417}, "sites": [["Ca", "4a", 0, 0, 0], ["Ag", "4c", 0.25, 0.25, 0.25], ["Zn", "16e", 0.6242, 0.6242, 0.6242]], "relaxed_in": "r²SCAN", "starting_structure": "a calculated one from the Alexandria database"}, "ground_state": {"method": "r²SCAN", "program": "our DFT code", "energy_above_hull_meV_per_atom": 69, "magnetic_order": "none"}, "notes_on_the_results": {"notes": ["Within 1.5 eV of the Fermi level the density of states, per eV and atom and averaged over about 0.1 eV, is highest (0.47) at +0.85 eV. It stays above half of that from −0.33 to +1.28 eV. Within 1.5 eV of the Fermi level it is lowest (0.081) at −0.60 eV.", "The rest of the states lies in shells that aren't named, such as most elements' outer s, or in no orbital, as between the atoms. At the Fermi level it is so large that the named shells are a poor description. Most metals' empty p shells aren't projected on, so their neighbours' counts and shares take in part of that weight."]}, "run_times": {"this_property": ["Our DFT code, r²SCAN single point with density of states, 2 runs (6 atoms, 8×8×8 k-mesh, 15×15×15 k-mesh for the density of states): 21 to 23 s each on 4 vCPUs (AMD EPYC).", "Of these, the runs added for the analysis of the shells (methods run: r²SCAN) used 92 vCPU-seconds.", "Of these, the runs added for the analysis of the Fermi level (methods run: r²SCAN) used 84 vCPU-seconds.", "A calculation may also rest on runs that weren't added for it."]}}